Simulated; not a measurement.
{"formula": "Mg3RhAl3Ge2", "space_group": "P-62m", "property": "electric field gradients and quadrupole couplings", "method": {"name": "r²SCAN", "program": "dft", "known_error": "In our tests on 74 crystals, 83 quadrupole couplings of various elements lay typically 10% from the measured ones, and within 25% four times in five, though small ones can be far off."}, "notes": ["The gradients are for atoms at rest. Vzz is the tensor's principal value of largest size. A coupling is the size of eQVzz/h, for the isotope's tabulated quadrupole moment Q (Stone, IAEA, INDC(NDS)-0833, 2021)."], "caution": "Some of these results are doubtful; see the notes after them.", "values": {"sites": {"Mg": {"Vzz_1e21_V_per_m2": -0.84, "asymmetry": 0.17, "isotope": "25Mg", "quadrupole_coupling_size_MHz": 4.06, "highest_NQR_line_MHz": 1.21}, "Rh": {"Vzz_1e21_V_per_m2": 5.47, "asymmetry": 0.0}, "Al": {"Vzz_1e21_V_per_m2": 1.32, "asymmetry": 0.65, "Vzz_axis": "at right angles to c", "isotope": "27Al", "quadrupole_coupling_size_MHz": 4.68, "highest_NQR_line_MHz": 1.31}, "Ge": {"Vzz_1e21_V_per_m2": null}}}, "structure": {"cell": {"a": 6.748, "c": 3.952}, "sites": [["Mg", "3f", 0.401, 0, 0], ["Rh", "1a", 0, 0, 0], ["Al", "3g", 0.7583, 0, 0.5], ["Ge", "2d", "1/3", "2/3", 0.5]], "relaxed_in": "r²SCAN", "starting_structure": "a calculated one from the Alexandria database"}, "ground_state": {"method": "r²SCAN", "program": "dft", "energy_above_hull_meV_per_atom": 75, "magnetic_order": "none"}, "notes_on_the_results": {"notes": ["In 10²¹ V/m², Vzz comes out as −0.5 (asymmetry 0.00) at Ge. That isn't given as a value, since it changes much with the k-points.", "By Löwdin's projections, Al's p orbital along the axis of Vzz holds 0.75 electrons, and the two across it 0.84 each on average. These counts move charge from anions to cations, so they compare only between sites with like neighbours, and to about 0.03 electron. In our tests an imbalance of under 0.2 electron followed the gradient poorly.", "At Mg and Rh, a coarser mesh of k-points may change the gradient by up to a quarter, or by 0.04 × 10²¹ V/m² where it is small."]}, "run_times": {"this_property": ["r²SCAN single point with electric field gradients (9 atoms, 3,024 k-points): 13 s on 16 vCPUs (AMD EPYC).", "r²SCAN single point with electric field gradients (9 atoms, 1,600 k-points): 27 s on 4 vCPUs (AMD EPYC).", "r²SCAN single point (9 atoms, 832 k-points): 20 s on 4 vCPUs (AMD EPYC).", "Together these used 6.6 vCPU-minutes."]}}